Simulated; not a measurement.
{"material": "amorphous Y₀.₇Nd₀.₃O₁.₅ on monolayer WSe₂", "family": "amorphous insulators on monolayer channels", "design": {"channel": "WSe2", "host": "Y", "guest": "Nd", "share": 0.3, "nitrogen": 0}, "what": "one periodic stack of amorphous Y₀.₇Nd₀.₃O₁.₅ and monolayer WSe₂, with two interfaces", "formula": "Nd14W12Y32H8O73Se24", "method": "A stack is periodic, with one perfect trigonal prismatic sheet of 12 formula units between the two faces of a film of the insulator. The film was melted and quenched alone by the learned potential PET-MAD, with every mass set to 25 u, and four hydrogens on each face, which extra anions balance (two H₂O in an oxide). Restraints kept it within 21 Å, the anions apart, and each hydrogen on an anion near its face. That potential, with D3's dispersion, laid the sheet on the film and set the stack's height. Then r²SCAN+rVV10 relaxed its atoms for up to about eight steps at Γ, and r²SCAN at one other k-point lined up the sheet and the film's middle by the potentials at their atoms. The insulator's edges are medians over 6 cells of the glass alone, which PET-MAD quenched and r²SCAN relaxed. They are from PBE0 with 1/ε∞ of exact exchange, in one snapshot of PET-MAD's zero-point and 300 K vibrations. The sheet is cut from the 2H crystal, as r²SCAN+rVV10 relaxes that. Its edges are the free sheet's in HSE06, each moved as spin–orbit coupling moves r²SCAN's. The code is our DFT code, but for the crystal, the spin–orbit shifts and the glass's ε∞, which are VASP's.", "check_against_measurements": {"summary": "This method failed its check, against 20 barriers for holes by photoemission on MoS₂ and WS₂ of one or more layers. A change of insulator was 1.31 eV off (root mean square), where 0.5 was allowed and predicting no change gives 1.28. The values were 1.0 eV off, and the worst, one each of TiO₂ and ZnO, 2.5 eV. Three changes of channel on silica were 0.95 eV off, against 0.57. Six conduction edges by internal photoemission were from 0.4 eV too low to 1.4 eV too high. These figures are from before hydrogen was tethered to the anions in the melt. The channel's gap, which the barrier for electrons subtracts, is unchecked, as are the density, the permittivity and the bonds.", "properties": {}}, "known_limit": "Where our DFT code holds a lanthanide's 4f shell in the core, it uses pslibrary's PAW files with an added f projector. That projector was set by agreement with VASP, so a repeat in VASP isn't wholly independent.", "caveats": ["The barriers rest on the dipoles of the film's faces, which the potential and the assumed amount of hydrogen set, and the standard errors leave that out. The potential feels no long-range field, and nothing keeps a film unpolarised. So a stack's barriers are for the film's middle, between faces whose own can differ by 2 eV. An insulator that is grown on a sheet may meet it quite differently, and its screening of the sheet's gap isn't included.", "A stack has a gap if r²SCAN gives it over 0.3 eV at its one k-point. The others are averaged in, and the mean is unsound if they are the majority.", "The learned potential treated Nd as La. DFT has Nd with its 4f shell in the core, so the edges leave out any 4f levels.", "By our own rule, a cell is partly crystallised if its cations' strongest Bragg peak is over half a perfect crystal's. Glassy ones have 0.15 to 0.4 of it, and some lie between.", "The hybrid's gaps of these glasses can miss those of real films by about 2 eV either way. Silica's is 9.9 eV against a measured 8.9 (Afanas'ev and Stesmans, 2000).", "The quick quench leaves defects in some films, such as molecules of water, or silicon with under four anions."], "this_stack": {"electron_barrier_ev": 2.648, "hole_barrier_ev": 0.908, "r2scan_gap_at_one_k_point_ev": 1.427}, "mean_of_all_stacks": {"electron_barrier_ev": 2.738, "hole_barrier_ev": 0.817, "percent_with_a_gap": 100.0}, "partly_crystallised": false, "strongest_bragg_peak_of_the_cations": 0.318, "closest_pair_across_without_hydrogen": {"atoms": "Se–O", "angstrom": 2.98}, "hydrogens_on_no_anion": 0, "oxygens_with_two_or_more_hydrogens": 0, "quench_ps": 15.0, "structure_from_learned_potential": {"lattice_angstrom": [[11.424, 0.0, 0.0], [-5.712, 9.894, 0.0], [0.0, 0.0, 24.605]], "sites_fractional": [["W", 0.1725, 0.6675, 0.0678], ["Se", 0.8394, 0.3345, 0.0014], ["Se", 0.8394, 0.3345, 0.1347], ["W", 0.3417, 0.9995, 0.0674], ["Se", 0.005, 0.6666, 0.0006], ["Se", 0.0064, 0.667, 0.1359], ["W", 0.1723, 0.1703, 0.0675], ["Se", 0.8368, 0.8332, 0.0008], ["Se", 0.8366, 0.832, 0.1362], ["W", 0.3392, 0.4995, 0.0673], ["Se", 0.0013, 0.1635, 0.0013], ["Se", 0.0063, 0.1671, 0.1364], ["W", 0.5055, 0.8336, 0.0682], ["Se", 0.1717, 0.4998, 1.0], ["Se", 0.1734, 0.5005, 0.1344], ["W", 0.5059, 0.335, 0.068], ["Se", 0.1707, 0.9989, 0.0018], ["Se", 0.1736, 0.0014, 0.1324], ["W", 0.671, 0.6657, 0.0684], ["Se", 0.34, 0.3342, 0.9996], ["Se", 0.3385, 0.3342, 0.1355], ["W", 0.8369, 0.9993, 0.0694], ["Se", 0.5061, 0.6673, 0.0002], ["Se", 0.5035, 0.6653, 0.1357], ["W", 0.6725, 0.1655, 0.0684], ["Se", 0.3398, 0.8327, 0.9999], ["Se", 0.3385, 0.8333, 0.1357], ["W", 0.8386, 0.5021, 0.0683], ["Se", 0.5084, 0.1681, 0.001], ["Se", 0.5052, 0.1669, 0.1352], ["W", 0.0019, 0.8306, 0.068], ["Se", 0.6724, 0.5006, 0.0001], ["Se", 0.6714, 0.5001, 0.1363], ["W", 0.0061, 0.3326, 0.068], ["Se", 0.6732, 0.9999, 0.0009], ["Se", 0.6703, 0.9993, 0.1369], ["O", 0.386, 0.8532, 0.4571], ["Nd", 0.0691, 0.3584, 0.7303], ["O", 0.0187, 0.0697, 0.3426], ["O", 0.1127, 0.8293, 0.3961], ["O", 0.6328, 0.7636, 0.2698], ["O", 0.5854, 0.2553, 0.7767], ["O", 0.9604, 0.1333, 0.4505], ["O", 0.4573, 0.7012, 0.715], ["O", 0.4722, 0.3624, 0.3119], ["O", 0.0719, 0.8506, 0.7379], ["Y", 0.3343, 0.9524, 0.3887], ["Y", 0.4131, 0.7896, 0.5456], ["Nd", 0.3979, 0.024, 0.8088], ["O", 0.5935, 0.2222, 0.3721], ["Y", 0.8241, 0.9619, 0.6496], ["O", 0.6231, 0.9465, 0.5154], ["O", 0.16, 0.3995, 0.5508], ["O", 0.1869, 0.6456, 0.2535], ["O", 0.4348, 0.6368, 0.4938], ["Nd", 0.7988, 0.5273, 0.6622], ["O", 0.2964, 0.1164, 0.3634], ["O", 0.7985, 0.2787, 0.4458], ["O", 0.0242, 0.1114, 0.6788], ["Y", 0.6228, 0.6415, 0.5384], ["Y", 0.0042, 0.9919, 0.7576], ["O", 0.8296, 0.7523, 0.3358], ["O", 0.1514, 0.6056, 0.7222], ["Y", 0.7362, 0.2117, 0.7373], ["Nd", 0.0838, 0.7481, 0.3014], ["O", 0.0133, 0.6915, 0.6319], ["Y", 0.8321, 0.9667, 0.5088], ["O", 0.8116, 0.5817, 0.7583], ["O", 0.9109, 0.3546, 0.6664], ["Y", 0.731, 0.4252, 0.8282], ["O", 0.7116, 0.262, 0.263], ["Y", 0.8528, 0.9043, 0.2786], ["O", 0.6185, 0.2177, 0.5386], ["O", 0.5377, 0.732, 0.8247], ["O", 0.4563, 0.6284, 0.3585], ["O", 0.8271, 0.8448, 0.5787], ["O", 0.4082, 0.1143, 0.4585], ["O", 0.5056, 0.6874, 0.5968], ["Nd", 0.0151, 0.4201, 0.2567], ["O", 0.9005, 0.4077, 0.5541], ["Y", 0.4982, 0.1783, 0.291], ["O", 0.1931, 0.389, 0.2857], ["O", 0.5102, 0.4146, 0.4979], ["Y", 0.2327, 0.2255, 0.3069], ["O", 0.1572, 0.7087, 0.5336], ["Y", 0.2207, 0.4835, 0.366], ["O", 0.1953, 0.4157, 0.654], ["O", 0.6495, 0.2867, 0.6621], ["Nd", 0.3811, 0.1681, 0.5493], ["O", 0.677, 0.5067, 0.3938], ["O", 0.747, 0.2622, 0.8782], ["O", 0.3409, 0.141, 0.885], ["O", 0.5415, 0.0005, 0.8791], ["Nd", 0.9831, 0.3384, 0.8617], ["Y", 0.5972, 0.0936, 0.4622], ["O", 0.3125, 0.1461, 0.2424], ["O", 0.6927, 0.0481, 0.6599], ["O", 0.9812, 0.3701, 0.3487], ["Nd", 0.3431, 0.3625, 0.8353], ["O", 0.2724, 0.328, 0.402], ["O", 0.6436, 0.9834, 0.3948], ["Y", 0.1368, 0.228, 0.6032], ["Nd", 0.4543, 0.2678, 0.7011], ["O", 0.7095, 0.7651, 0.4613], ["Y", 0.1458, 0.6707, 0.4481], ["O", 0.7856, 0.8692, 0.73], ["Y", 0.867, 0.7278, 0.4194], ["O", 0.1245, 0.2531, 0.8901], ["Y", 0.4153, 0.5313, 0.6601], ["O", 0.2546, 0.6989, 0.363], ["O", 0.6057, 0.5272, 0.6743], ["O", 0.254, 0.7942, 0.8131], ["O", 0.9162, 0.541, 0.2989], ["O", 0.5811, 0.0011, 0.7677], ["O", 0.9567, 0.561, 0.865], ["O", 0.1699, 0.9841, 0.5958], ["O", 0.3826, 0.0224, 0.7076], ["O", 0.0263, 0.8903, 0.2451], ["Nd", 0.8604, 0.1404, 0.3683], ["Y", 0.6073, 0.588, 0.3215], ["Y", 0.4937, 0.899, 0.688], ["O", 0.2122, 0.1967, 0.5105], ["Y", 0.7621, 0.2205, 0.603], ["Y", 0.471, 0.3106, 0.4067], ["Y", 0.1068, 0.0657, 0.882], ["O", 0.8446, 0.099, 0.2685], ["O", 0.5796, 0.4832, 0.8392], ["Nd", 0.1058, 0.5478, 0.6115], ["O", 0.9194, 0.9423, 0.842], ["Y", 0.8081, 0.4124, 0.3706], ["O", 0.9881, 0.8999, 0.4789], ["Y", 0.5334, 0.7786, 0.427], ["Nd", 0.7075, 0.952, 0.8283], ["O", 0.9058, 0.1423, 0.5692], ["Y", 0.7526, 0.4276, 0.5038], ["Y", 0.1254, 0.0845, 0.4297], ["O", 0.7886, 0.5946, 0.5538], ["O", 0.2002, 0.1309, 0.8013], ["O", 0.9176, 0.5673, 0.4411], ["Y", 0.3043, 0.4181, 0.4885], ["Y", 0.0379, 0.6604, 0.7777], ["Y", 0.1945, 0.878, 0.6649], ["O", 0.3935, 0.4219, 0.7455], ["O", 0.1955, 0.4613, 0.8155], ["O", 0.1493, 0.4768, 0.4485], ["Nd", 0.4121, 0.7607, 0.2843], ["O", 0.8871, 0.1623, 0.7857], ["O", 0.3564, 0.301, 0.6198], ["O", 0.337, 0.8184, 0.6245], ["Y", 0.0024, 0.7968, 0.5567], ["Y", 0.335, 0.6668, 0.7885], ["O", 0.4027, 0.9538, 0.3029], ["O", 0.9005, 0.4018, 0.7821], ["Nd", 0.6352, 0.6406, 0.765], ["Y", 0.9815, 0.3145, 0.4969], ["H", 0.0423, 0.8941, 0.2066], ["H", 0.772, 0.1092, 0.2535], ["H", 0.2483, 0.0552, 0.2315], ["H", 0.7257, 0.3034, 0.2277], ["H", 0.9803, 0.6161, 0.8972], ["H", 0.6675, 0.1754, 0.8875], ["H", 0.4935, 0.9447, 0.9096], ["H", 0.3939, 0.1528, 0.9171]]}, "structure_after_r2scan": {"lattice_angstrom": [[11.424, 0.0, 0.0], [-5.712, 9.894, 0.0], [0.0, 0.0, 24.605]], "sites_fractional": [["W", 0.1798, 0.6577, 0.0685], ["Se", 0.8477, 0.3249, 0.0013], ["Se", 0.8472, 0.3244, 0.1365], ["W", 0.3482, 0.9909, 0.0677], ["Se", 0.0125, 0.6572, 0.001], ["Se", 0.0138, 0.6579, 0.1369], ["W", 0.1801, 0.1592, 0.068], ["Se", 0.8445, 0.824, 0.0009], ["Se", 0.8438, 0.8221, 0.1368], ["W", 0.3466, 0.4908, 0.0676], ["Se", 0.0098, 0.1549, 0.0013], ["Se", 0.0147, 0.1576, 0.1373], ["W", 0.5127, 0.8235, 0.0685], ["Se", 0.1788, 0.4904, 1.0], ["Se", 0.1813, 0.4916, 0.136], ["W", 0.5126, 0.3241, 0.0684], ["Se", 0.1782, 0.9896, 0.0005], ["Se", 0.1811, 0.9915, 0.134], ["W", 0.678, 0.6564, 0.0686], ["Se", 0.3469, 0.3248, 0.9997], ["Se", 0.3462, 0.325, 0.1362], ["W", 0.8454, 0.9902, 0.0699], ["Se", 0.5135, 0.6578, 0.9998], ["Se", 0.5113, 0.6563, 0.1366], ["W", 0.6803, 0.1574, 0.0688], ["Se", 0.3467, 0.8232, 0.0], ["Se", 0.3463, 0.8243, 0.1365], ["W", 0.8466, 0.4915, 0.0689], ["Se", 0.5156, 0.1586, 0.0005], ["Se", 0.5127, 0.1571, 0.1364], ["W", 0.0108, 0.8228, 0.0684], ["Se", 0.68, 0.4908, 0.0005], ["Se", 0.6788, 0.4902, 0.1368], ["W", 0.0141, 0.3237, 0.0687], ["Se", 0.6809, 0.991, 0.001], ["Se", 0.6779, 0.99, 0.1372], ["O", 0.3847, 0.8552, 0.4561], ["Nd", 0.0652, 0.3823, 0.7261], ["O", 0.0151, 0.0684, 0.3433], ["O", 0.1077, 0.8281, 0.397], ["O", 0.6325, 0.7631, 0.2715], ["O", 0.583, 0.2575, 0.7771], ["O", 0.9591, 0.1346, 0.4496], ["O", 0.4544, 0.7003, 0.7158], ["O", 0.4699, 0.3629, 0.3121], ["O", 0.072, 0.8627, 0.7396], ["Y", 0.3272, 0.9526, 0.3893], ["Y", 0.4121, 0.7907, 0.5455], ["Nd", 0.4045, 0.0328, 0.806], ["O", 0.5779, 0.2104, 0.3756], ["Y", 0.8171, 0.963, 0.649], ["O", 0.6187, 0.9489, 0.5147], ["O", 0.1563, 0.4092, 0.5505], ["O", 0.1834, 0.6407, 0.2539], ["O", 0.4344, 0.6398, 0.4948], ["Nd", 0.8193, 0.5224, 0.6838], ["O", 0.2948, 0.1159, 0.3601], ["O", 0.7939, 0.272, 0.4429], ["O", 0.0155, 0.1153, 0.6777], ["Y", 0.6222, 0.6447, 0.5357], ["Y", 0.0023, 0.0044, 0.7569], ["O", 0.8223, 0.7462, 0.3411], ["O", 0.1431, 0.624, 0.7239], ["Y", 0.7262, 0.2063, 0.7349], ["Nd", 0.0777, 0.7361, 0.3062], ["O", 0.9961, 0.687, 0.6318], ["Y", 0.8298, 0.9702, 0.5084], ["O", 0.8163, 0.6065, 0.7707], ["O", 0.9163, 0.372, 0.6597], ["Y", 0.7276, 0.4278, 0.8291], ["O", 0.7093, 0.2748, 0.2704], ["Y", 0.8542, 0.9015, 0.285], ["O", 0.6102, 0.2201, 0.5364], ["O", 0.5343, 0.7294, 0.8254], ["O", 0.4494, 0.6307, 0.3585], ["O", 0.8266, 0.849, 0.5788], ["O", 0.3872, 0.1099, 0.4592], ["O", 0.5147, 0.7, 0.5983], ["Nd", 0.0096, 0.4157, 0.258], ["O", 0.8962, 0.4116, 0.5487], ["Y", 0.4874, 0.1741, 0.2934], ["O", 0.1861, 0.3845, 0.2846], ["O", 0.4991, 0.4117, 0.4988], ["Y", 0.2266, 0.2235, 0.3065], ["O", 0.151, 0.7087, 0.5322], ["Y", 0.2151, 0.4805, 0.365], ["O", 0.2, 0.4324, 0.6537], ["O", 0.655, 0.2907, 0.6639], ["Nd", 0.3759, 0.1775, 0.5485], ["O", 0.6691, 0.4969, 0.3972], ["O", 0.7558, 0.2743, 0.8812], ["O", 0.3428, 0.1476, 0.8815], ["O", 0.5554, 0.0117, 0.8737], ["Nd", 0.9808, 0.3358, 0.8542], ["Y", 0.5882, 0.0926, 0.4612], ["O", 0.3042, 0.1406, 0.2409], ["O", 0.688, 0.0524, 0.6576], ["O", 0.9773, 0.3693, 0.3476], ["Nd", 0.3388, 0.3664, 0.8303], ["O", 0.2685, 0.3271, 0.4013], ["O", 0.6453, 0.9855, 0.3941], ["Y", 0.1345, 0.2398, 0.6043], ["Nd", 0.4621, 0.2762, 0.698], ["O", 0.7044, 0.7712, 0.4606], ["Y", 0.1405, 0.6678, 0.4474], ["O", 0.7763, 0.8793, 0.7345], ["Y", 0.861, 0.72, 0.4265], ["O", 0.1259, 0.267, 0.8922], ["Y", 0.4208, 0.5349, 0.6591], ["O", 0.2457, 0.6969, 0.3618], ["O", 0.6183, 0.5271, 0.6774], ["O", 0.2577, 0.8046, 0.817], ["O", 0.9058, 0.5332, 0.2941], ["O", 0.5742, 0.9979, 0.7645], ["O", 0.9641, 0.5506, 0.8652], ["O", 0.1802, 0.9866, 0.5955], ["O", 0.3813, 0.0255, 0.7067], ["O", 0.026, 0.88, 0.2499], ["Nd", 0.8599, 0.1418, 0.3699], ["Y", 0.6031, 0.5882, 0.3244], ["Y", 0.4889, 0.8944, 0.6849], ["O", 0.2029, 0.2025, 0.5128], ["Y", 0.7586, 0.2286, 0.6005], ["Y", 0.4626, 0.3081, 0.4079], ["Y", 0.1096, 0.0794, 0.8816], ["O", 0.8449, 0.0995, 0.2705], ["O", 0.5713, 0.4797, 0.8395], ["Nd", 0.0992, 0.5526, 0.6063], ["O", 0.9204, 0.963, 0.8432], ["Y", 0.7966, 0.4031, 0.3664], ["O", 0.986, 0.9053, 0.4792], ["Y", 0.5311, 0.7831, 0.4269], ["Nd", 0.7048, 0.9465, 0.8208], ["O", 0.9026, 0.1479, 0.5681], ["Y", 0.7504, 0.4271, 0.497], ["Y", 0.1234, 0.0839, 0.431], ["O", 0.8033, 0.6227, 0.5246], ["O", 0.1952, 0.1423, 0.8009], ["O", 0.9189, 0.5577, 0.4317], ["Y", 0.2996, 0.4214, 0.4884], ["Y", 0.0459, 0.6832, 0.7843], ["Y", 0.1901, 0.8747, 0.6658], ["O", 0.4015, 0.4263, 0.7433], ["O", 0.1932, 0.4655, 0.8098], ["O", 0.148, 0.4764, 0.4471], ["Nd", 0.4045, 0.7581, 0.2881], ["O", 0.892, 0.1799, 0.7834], ["O", 0.3555, 0.3087, 0.6209], ["O", 0.3244, 0.805, 0.625], ["Y", 0.0012, 0.8023, 0.5568], ["Y", 0.337, 0.6761, 0.7898], ["O", 0.3971, 0.9504, 0.3029], ["O", 0.8827, 0.4127, 0.7703], ["Nd", 0.6274, 0.6348, 0.7648], ["Y", 0.9785, 0.3144, 0.4956], ["H", 0.0374, 0.8751, 0.2114], ["H", 0.7675, 0.1001, 0.255], ["H", 0.2375, 0.0458, 0.2378], ["H", 0.7371, 0.358, 0.2508], ["H", 0.9923, 0.598, 0.8993], ["H", 0.6793, 0.1818, 0.8843], ["H", 0.5077, 0.9579, 0.9048], ["H", 0.4035, 0.1659, 0.9116]]}, "definitions": "The barrier for holes is the channel's valence edge less the insulator's, and that for electrons is the insulator's conduction edge less the channel's. By our own rule, the glass's valence edge passes over one filled level for every 20 anions, which in oxides usually puts it 0.2 to 0.7 eV under the highest, and with nitrogen can put it further. Its conduction edge passes over up to as many empty levels that are spread over fewer than ten atoms.", "run_times": ["r²SCAN and HSE06 on the channel in our DFT code, 2 runs (3 to 12 atoms): 24 to 45 s each on 16 vCPUs (AMD EPYC, Intel Xeon).", "melt, quench and vibrations of the glass with PET-MAD, 6 runs (100 atoms): 1,949 to 3,194 s each on 4 vCPUs (AMD EPYC).", "r²SCAN relaxation of the glass in our DFT code, 6 runs (100 atoms): 125 to 705 s each on 16 vCPUs (AMD EPYC).", "levels of the glass in our DFT code, once with HSE06 and twice with dielectric-dependent PBE0, 6 runs (100 atoms): 237 to 841 s each on 16 vCPUs (AMD EPYC, Intel Xeon).", "melt and quench of the film with PET-MAD, 16 runs (127 atoms): 1,577 to 3,429 s each on 4 vCPUs (AMD EPYC).", "relaxation of the sheet on the film with PET-MAD and D3, 16 runs (163 atoms): 368 to 1,013 s each on 4 vCPUs (AMD EPYC).", "r²SCAN+rVV10 relaxation of the stack in our DFT code, 16 runs (163 atoms): 98 to 196 s each on 16 vCPUs (AMD EPYC, Intel Xeon)."]}